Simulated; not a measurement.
{"reaction": "In(MeCp) → In + MeCp", "what": "Loss of MeCp from (methylcyclopentadienyl)indium as a radical, in the gas", "ligands": {"MeCp": "methylcyclopentadienyl"}, "about": "Each species is calculated as one uncharged molecule in vacuum, in its lowest form found, whatever its form in a real solid, liquid or vapour. Molecules are chosen to fill series, and some have never been made.", "series": ["Loss of MeCp from M(MeCp) as a radical, in the gas", "Loss of X from InX as a radical, in the gas"], "method": {"program": "The DFT code, in Gaussian basis sets, with all electrons and scalar relativity (X2C).", "structures": "Shapes, conformers and spins were searched with the learned potential OrbMol-v2. The lowest few of each spin were then relaxed in PBE0-D3(BJ), which also gave the harmonic vibrations. That used x2c-TZVPPall on C and H, and the energies' basis on other atoms.", "energies": "Single points on those structures, each with a search for lower electronic states, in x2c-TZVPPall (quadruple zeta from K on) with added diffuse functions, and with no counterpoise correction. Open shells are unrestricted, and so is a singlet where that lowers it. Each species has the spin that is lowest in ωB97M-V, which is the main method. ωB97M(2) is a double hybrid.", "CCSD(T)": "On restricted Hartree–Fock orbitals, in x2c-TZVPPall, plus MP2's change on going to x2c-QZVPPall with added diffuse functions. Hf to Hg instead have cc-pwCVTZ-PP and cc-pwCVQZ-PP, with core potentials. The valence is correlated, with any shells just under it, and the rest is frozen. It isn't extrapolated to a complete basis.", "thermal_terms": "An ideal gas at 1 bar, of rigid rotors with PBE0-D3(BJ)'s unscaled harmonic vibrations. The entropy of modes under about 100 cm⁻¹ is damped by Grimme's formula. Only one conformer counts, so entropies and free energies of floppy molecules are rough. All the methods share these terms, and the spin–orbit shift.", "charges_and_bond_orders": "Intrinsic charges and spin populations come from the DFT code's own form of intrinsic atomic orbitals, and bond orders are Wiberg–Mayer indices in similar orbitals.", "spin_orbit_coupling": "Only degenerate radicals' first-order lowering is counted, from their PBE0 orbitals, or for a free atom from the DFT code's built-in PBE atom."}, "check_against_measurements": "This reaction counts as unchecked, as the check had too few cases like it. On 36 measured main-group bond enthalpies (nearly all to H, halogens or alkyls, and none of them to Ga or In), ωB97M-V is off by a mean of 10 kJ/mol (3.1%), and passes the marks that were set beforehand.", "check_of_the_search": "Of 139 random reactions that were searched again, with 2.5 times the effort and other random starts, 0 of 263 species and 2 of 32 saddles came out over 4 kJ/mol lower. The largest fall in a barrier was 41 kJ/mol (13%). The reaction enthalpies moved by a mean of 0.1 kJ/mol (0.04%). That leaves out 1 whose repeat hadn't ended.", "doubts": ["In has a degenerate ground state, whose spin–orbit lowering (about 19 kJ/mol to first order) is treated only roughly, and may be missed in part or wholly. Every method shares that error."], "products_less_reactants": {"enthalpy_at_298_K_kJ_per_mol": {"ωB97M-V": 293.8, "PBE0-D3(BJ)": 289.8, "r²SCAN-D4": 288.4, "ωB97M(2)": 309.6, "CCSD(T)": 303.1}, "agreement": "The 5 values agree on its sign. They span 21 kJ/mol, or 7% of ωB97M-V's.", "its_parts_kJ_per_mol": {"ωB97M-V electronic energy": 318.8, "spin–orbit shift": -18.9, "PBE0-D3(BJ) zero-point energy": -9.0, "heating to 298 K": 2.8}, "PBE0-D3(BJ)_entropy_at_298_K_J_per_mol_K": 135, "ωB97M-V_Gibbs_energy_at_1_bar_kJ_per_mol": {"298 K": 253, "500 K": 226, "700 K": 199}, "D3(BJ)_dispersion's_part_of_PBE0's_value_kJ_per_mol": 7.6}, "the_broken_bond_in_PBE0-D3(BJ)": {"ligand": "MeCp", "binds": "by 5 of its 5 possible donor atoms", "distances_Å": {"In–C": [2.6, 2.601, 2.608, 2.609, 2.63]}, "sum_of_those_bonds'_orders": 1.15, "ligand's_intrinsic_charge_e": -0.35, "ligand's_Bader_charge_e": -0.53, "electronic_energy_to_part_the_unrelaxed_fragments_kJ_per_mol": 334, "their_relaxation_afterwards_kJ_per_mol": {"the rest": 0, "the ligand": -20}}, "ceilings_on_the_rate": {"method": "A rough ceiling, as no path was searched: the equilibrium constant, times the rate at which the two products would rejoin if every collision of hard spheres 5 Å across did so, and at most kT/h. A barrier to rejoining, a change of spin or the need to line up makes the real rate lower, perhaps by powers of ten. It's the forward rate alone, in the high-pressure limit, so a small molecule at a reactor's pressure can be far slower, and a surface far faster. The rates aren't checked against measurements, and an error of 10 kJ/mol changes one 8-fold at 300 °C. The methods share their entropies, whose error can be tenfold too, and isn't in the spread.", "200 °C": {"log10_of_the_rate_per_s": {"ωB97M-V": -15.6, "PBE0-D3(BJ)": -15.2, "r²SCAN-D4": -15.0, "ωB97M(2)": -17.3, "CCSD(T)": -16.6}, "spread_across_methods_in_powers_of_ten": 2.3, "in_ωB97M-V": {"set_by": "the products' parting", "ΔH_kJ_per_mol": 294, "log10_of_the_prefactor_of_exp(−ΔH/RT)_per_s": 16.9}}, "300 °C": {"log10_of_the_rate_per_s": {"ωB97M-V": -10.0, "PBE0-D3(BJ)": -9.6, "r²SCAN-D4": -9.5, "ωB97M(2)": -11.4, "CCSD(T)": -10.8}, "spread_across_methods_in_powers_of_ten": 1.9, "in_ωB97M-V": {"set_by": "the products' parting", "ΔH_kJ_per_mol": 294, "log10_of_the_prefactor_of_exp(−ΔH/RT)_per_s": 16.9}}, "400 °C": {"log10_of_the_rate_per_s": {"ωB97M-V": -6.0, "PBE0-D3(BJ)": -5.7, "r²SCAN-D4": -5.6, "ωB97M(2)": -7.2, "CCSD(T)": -6.7}, "spread_across_methods_in_powers_of_ten": 1.6, "in_ωB97M-V": {"set_by": "the products' parting", "ΔH_kJ_per_mol": 295, "log10_of_the_prefactor_of_exp(−ΔH/RT)_per_s": 16.8}}}, "species": [{"species": "In(MeCp)", "name": "(methylcyclopentadienyl)indium", "formula": "C6H7In", "spin": "singlet", "spins_tried": ["singlet", "triplet"], "starts_relaxed": {"by the learned potential": 30, "by DFT, until clearly higher": 2}, "in_PBE0-D3(BJ)": {"bonds_to_the_centre": [{"ligand": "MeCp", "count": 1, "binds": "by 5 of its 5 possible donor atoms", "distances_Å": {"In–C": [2.6, 2.601, 2.608, 2.609, 2.63]}, "sum_of_those_bonds'_orders": 1.15, "ligand's_intrinsic_charge_e": -0.35}], "centre's_charge_e": {"intrinsic": 0.35, "Bader": 0.53}, "dipole_moment_D": 0.76, "highest_filled_level_eV": -6.3, "orbital_gap_eV": 5.63, "zero_point_energy_kJ_per_mol": 290.0, "entropy_at_298_K_J_per_mol_K": 359, "strongest_harmonic_infrared_bands_[cm⁻¹,km/mol]": [[231, 32], [306, 24], [785, 122], [845, 41], [3041, 41]], "atoms_Å": "In 0.000 0.000 0.000; C 2.303 -1.208 -0.204; C 1.940 -0.893 -1.535; C 1.698 -1.867 -2.640; C 1.954 0.517 -1.647; C 2.337 1.066 -0.401; C 2.553 -0.003 0.493; H 2.409 -2.206 0.196; H 1.006 -1.468 -3.384; H 1.285 -2.805 -2.266; H 2.631 -2.106 -3.159; H 1.744 1.075 -2.549; H 2.458 2.116 -0.179; H 2.869 0.082 1.522"}}, {"species": "In", "name": "indium atom", "formula": "In", "spin": "doublet", "⟨S²⟩_in_ωB97M-V": 0.753, "spins_tried": ["doublet", "quartet"], "in_PBE0-D3(BJ)": {"centre's_intrinsic_spin_population": 1.0, "dipole_moment_D": 0.0, "highest_filled_level_eV": -3.6, "orbital_gap_eV": 1.68, "zero_point_energy_kJ_per_mol": 0.0, "entropy_at_298_K_J_per_mol_K": 174, "atoms_Å": "In 0.000 0.000 0.000"}}, {"species": "MeCp", "name": "methylcyclopentadienyl radical", "formula": "C6H7", "smiles": "CC1=CC=C[CH]1", "spin": "doublet", "⟨S²⟩_in_ωB97M-V": 0.765}], "run_times": ["search over shapes, conformers and spins, with the learned potential OrbMol-v2, 2 runs (13 to 14 atoms): 31 to 62 s each on 4 vCPUs (AMD EPYC).", "PBE0-D3(BJ) relaxations and vibrations, in the DFT code (14 atoms): 229 s on 8 vCPUs (AMD EPYC).", "single points in four functionals, with PBE0's charges and bond orders, in the DFT code (14 atoms): 109 s on 8 vCPUs (AMD EPYC).", "PBE0-D3(BJ) relaxations and vibrations, in the DFT code, 2 runs (1 to 13 atoms): 20 to 57 s each on 4 vCPUs (AMD EPYC).", "single points in four functionals, with PBE0's charges and bond orders, in the DFT code, 2 runs (1 to 13 atoms): 30 to 67 s each on 4 vCPUs (AMD EPYC).", "PBE0 single points without and with spin–orbit coupling, in the DFT code, 3 runs (1 to 14 atoms): 10 to 19 s each on 4 vCPUs (AMD EPYC).", "CCSD(T) in a triple-zeta basis, and MP2 in a quadruple-zeta one, in the DFT code, 2 runs (13 to 14 atoms): 107 to 118 s each on 16 vCPUs (AMD EPYC).", "CCSD(T) in a triple-zeta basis, and MP2 in a quadruple-zeta one, in the DFT code (1 atoms): 14 s on 4 vCPUs (AMD EPYC).", "PBE0-D3(BJ) single points of the two unrelaxed fragments, in the DFT code (13 atoms): 16 s on 4 vCPUs (AMD EPYC)."]}